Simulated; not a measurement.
{"formula": "Ag3AuZn", "space_group": "C2/m", "property": "orbital make-up of the electronic states", "method": {"name": "r²SCAN, with Löwdin's projections of the states", "program": "our DFT code", "known_error": "In our tests on 61 crystals, our DFT code and VASP agreed within 0.05 eV on a centre and 1 point on a share nine times in ten, but another choice of orbitals often changes a share by 10 to 60% of itself, and typically moves a centre by 0.1 eV, or by 0.3 for an early metal's d and 0.7 for a metal's p."}, "notes": ["Our DFT code projects the states on free atoms' orbitals, made orthogonal by Löwdin's method, and our own script averages over energy, so counts and shares are approximate.", "A shell's centre is the mean energy of the middle 80% of its filled states, over all its element's atoms, and its marks are the means around their 10% and 90% points. Its count includes its share of the bonds, so a formally empty shell has one too.", "In our tests against measurement (in arXiv:1505.05245 and arXiv:2007.11150), r²SCAN put the d states of Zn and Cd 1.6 to 3.2 eV too high.", "Energies are from the Fermi level, and states are counted down to −12 eV, or −17 for Zn 3d. A shell may have gaps between its marks, so its centre is a mean and needn't be a level. Weight in a distant band can pull a mark far out, and the centre too.", "Densities of states are of both spins, and are converged to about 5%, except beside narrow peaks and in dips. Those at the Fermi level are averaged over about 0.1 eV, so beside a steep edge they take in its tail.", "These states are calculated without spin–orbit coupling, which would split Au 5d."], "caution": "Some of these results are doubtful; see the notes after them.", "values": {"filled_shells": {"Ag 4d": {"electrons_per_atom": 9.9, "centre_eV": -4.91, "lower_mark_eV": -6.3, "upper_mark_eV": -3.5}, "Au 5d": {"electrons_per_atom": 9.8, "centre_eV": -4.68, "lower_mark_eV": -6.4, "upper_mark_eV": -3.3}, "Zn 3d": {"electrons_per_atom": 10.0, "centre_eV": -7.76, "lower_mark_eV": -8.0, "upper_mark_eV": -6.9}}, "states_at_the_fermi_level_per_eV_per_atom": 0.25, "mean_states_per_eV_per_atom_in_ranges_from_the_fermi_level": {"−1.5 to 0 eV": 0.26, "−0.3 to 0 eV": 0.25, "0 to 0.3 eV": 0.24, "0 to 1.5 eV": 0.25}, "shares_at_the_fermi_level_percent": {"Ag 4d": 9, "Au 5d": 5, "the rest": 85}, "states_at_the_fermi_level_per_eV_per_atom_of_its_element": {"Ag 4d": 0.039, "Au 5d": 0.063, "Zn 3d": 0.005}}, "structure": {"cell": {"a": 14.437, "b": 4.059, "c": 5.747, "beta": 97.84}, "sites": [["Ag", "4i", 0.0007, 0, 0.257], ["Ag", "4i", 0.2042, 0, 0.8436], ["Ag", "4i", 0.4009, 0, 0.9634], ["Au", "4i", 0.3855, 0, 0.4632], ["Zn", "4i", 0.1964, 0, 0.337]], "relaxed_in": "r²SCAN", "starting_structure": "a calculated one from the Alexandria database"}, "ground_state": {"method": "r²SCAN", "program": "our DFT code", "energy_above_hull_meV_per_atom": 22, "magnetic_order": "none"}, "notes_on_the_results": {"notes": ["Within 1.5 eV of the Fermi level the density of states, per eV and atom and averaged over about 0.1 eV, is highest (0.27) at −0.50 eV. Within 1.5 eV of the Fermi level it is lowest (0.23) at +1.10 eV.", "The rest of the states lies in shells that aren't named, such as most elements' outer s, or in no orbital, as between the atoms. At the Fermi level it is so large that the named shells are a poor description. Most metals' empty p shells aren't projected on, so their neighbours' counts and shares take in part of that weight."]}, "run_times": {"this_property": ["Our DFT code, r²SCAN single point with density of states (10 atoms, 486 k-points, 3,468-point k-mesh for the density of states): 86 s on 16 vCPUs (AMD EPYC)."]}}